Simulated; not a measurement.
{"subject": "A step of wet etching: the Si–O bond of Si(OSiH₃)₂F–OSiH₃, attacked in water by acetic acid, with 3 further water molecules", "context": "The cluster is a free molecule that stands for one site of SiO₂, with no lattice to hold it. The etchant is met in etchants and developers with acetic acid. Clusters and etchants are crossed systematically, so this needn't be a workable etch, and one step's rate isn't a film's etch rate.", "cluster_smiles": "F[Si:1](O[SiH3])(O[SiH3])[O:2][SiH3]", "etchant_smiles": "[OH:3]C(C)=O", "numbered_atoms": "1 is the centre, 2 leaves it, and 3 or an atom like it attacks. Protons on N, O, S and halogens are free to move, so the names are of the starting forms.", "total_charge": 0, "method": {"search": "A learned potential (OrbMol-v2), with a correction for the solvent that we fitted to DFT, searched at random for the complexes, intermediates and saddles, with protons passing directly or by way of the other molecules. It kept only paths on which the named etchant breaks the named bond, though a water may bind the centre too, and which leave the cluster's other bonds whole. So an attack by another of the molecules, on another bond or on a capping group may be faster. Most of that search ran on a quicker network that we taught to copy the potential, which then refined the lowest. All structures are closed shells, so no path by way of radicals, or of the solid's own electrons and holes, was searched.", "structures_and_vibrations": "B3LYP-D4 in PySCF, in a C-PCM continuum of water with SMD's radii (but at least 2 Å for metals), then converged the lowest candidates, followed each saddle downhill to both its ends by relaxations in short steps, and gave the vibrations, by differences of its forces. Its basis is def2-SVP on H to F, and def2-TZVP on heavier atoms without the main groups' f functions, with diffuse functions on N, chalcogens and halogens. Every structure, vibration and energy here is from DFT or beyond. ", "energies": "Final energies are single points by PySCF, in the def2-TZVPD basis with density fitting, in SMD's continuum of water at 25 °C, with SMD18's radii for Br and I and at least 2 Å for each metal. Elements past Kr have def2's scalar-relativistic core potentials, and there is no other relativity, no spin–orbit coupling and no counterpoise correction. The second continuum is C-PCM, with 1.2 times the van der Waals radii (1.32 Å for H, and at least 2.4 Å for metals) and no surface tensions. The values in a vacuum are on the same structures. There most ions with two or more negative charges don't bind their last electrons, which only the basis holds in. CCSD(T) is a composite estimate of its basis limit in a vacuum, with ωB97M-V's solvation energy added: Hartree–Fock in quadruple zeta, MP2's correlation extrapolated from triple and quadruple zeta (both by PySCF), and Psi4's DLPNO-CCSD(T) less its local MP2 in triple zeta, with its normal cut-offs, but for a tight one on pairs and looser ones on triples. The bases are jun-cc-pV(n+d)Z for H, B to F and Al to Cl, cc-pwCVnZ for the d block, and aug-cc-pwCVnZ less its highest diffuse shell for the heavier p block, with core potentials from Cu on. The d block's outer cores and the heavier p block's d shells are correlated, and other cores are frozen. On 14 small reactions of ours, the local approximation was 0.014 eV (0.6% of their mean size) from canonical CCSD(T) on average, and at most 0.04 eV (3%), and bound every complex a little too weakly.", "charges_and_bond_orders": "Charges, Wiberg's bond orders (both in intrinsic atomic orbitals) and frontier levels are ωB97M-V's in SMD. Atoms are numbered by their lines in that point's own structure, and angles are in degrees.", "free_energies": "A free energy adds to each method's energy the zero-point and thermal terms of a rigid rotor and harmonic oscillator, with Grimme's free-rotor entropy for soft modes, at 1 mol/L. Each state is the lowest arrangement that was found for it, with no symmetry number or entropy of conformers, so values are for one bond. Changes of conformer and of hydrogen bonds, the moves of protons away from an intermediate's centre or within the reactants' and products' complexes, and a metal's uptake of water are all taken to be fast.", "barriers_and_rates": "The barrier is the largest rise in free energy along the path, from the separate reactants, their complex, or any intermediate that is reached before that rise's top. B3LYP-D4, with estimated thermal terms, judges which minima off the path are so reached. But where such a minimum seemed deep enough to raise the barrier, and its way in lay within about 30 kJ/mol of that top, ωB97M-V at 25 °C settles it for all methods. Every method's barrier is along the path that is lowest by ωB97M-V, which needn't be its own lowest. Rates are Eyring's, with no tunnelling or recrossing. The continuum is that of pure water at 25 °C at every temperature, which is a rough stand-in for a hot or concentrated bath, and its own entropy is counted in the energy. Bringing molecules together costs a gas's entropy here, so a barrier from the separate reactants probably grows too fast with temperature, by roughly 15 kJ/mol in 100 K, and these rates give no reliable activation energy."}, "known_errors": "These calculations missed their check against measurements, in every method. On 31 measured rates of molecules in water, ωB97M-V's barriers are 13 kJ/mol (17%) off on average, which is over a hundredfold in rate. It orders 49 of 53 clearly different pairs of molecules' rates rightly, but its differences are about as far off as the measured ones are large. Against 19 etch rates of Si, Ge and their compounds, each taken as one site's barrier, it's 27 kJ/mol (30%) off, and orders only 16 of 21 clear pairs rightly, so it doesn't predict selectivities. Its 22 activation energies are 30 kJ/mol (51%) too low on average. No molecule tested an oxidation, fluoride's attack on Si, or any bond of Si or Ge but Si–O, and nothing tested HfO₂, ZrO₂, a low-k film or any III–V compound but AlN. For Si–O bonds, ωB97M-V's barriers are 13 kJ/mol (19%) too high on average for four methylsiloxanes with H₃O⁺ and OH⁻, but 30 (30%) too low against six etch rates of silica. In our own tests, three new searches in place of the one, with an earlier and less thorough way of following them up, moved 102 barriers by 4 kJ/mol (6%) on average, 13 of them by over 10, and by at most 26. Converging and vibrating the structures again in a triple-zeta basis on every atom moved 21 smaller cases' barriers by 1.2 kJ/mol (1.4%) on average, and by at most 4. The forces leave out the grid's response. Adding it, on a finer grid, moved 34 structures' free energies by 0.3 kJ/mol on average (0.4% of a typical barrier), and by at most 3.", "separate_reactants": {"about": "The zero of every level is the cluster alone at 1 mol/L, and the etchant together with its waters at 1 mol/L, each in the continuum.", "cluster": {"centre": "Si2", "centre's_charge": 2.02, "centre's_neighbours": [{"atoms": "Si2–O7", "group": "O(Si), which leaves", "length_ang": 1.605, "bond_order": 0.75, "charge": -1.02, "hydrogen_bonds_accepted": 0}, {"atoms": "Si2–F1", "group": "F", "length_ang": 1.605, "bond_order": 0.63, "charge": -0.58, "hydrogen_bonds_accepted": 0, "angle_from_the_leaving_atom": 107}, {"atoms": "Si2–O3", "group": "O(Si)", "length_ang": 1.606, "bond_order": 0.75, "charge": -1.02, "hydrogen_bonds_accepted": 0, "angle_from_the_leaving_atom": 112}, {"atoms": "Si2–O5", "group": "O(Si)", "length_ang": 1.606, "bond_order": 0.75, "charge": -1.02, "hydrogen_bonds_accepted": 0, "angle_from_the_leaving_atom": 112}], "highest_filled_eV": -11.24, "lowest_empty_eV": 0.705}, "etchant_with_its_waters": {"molecules": "C₂H₄O₂ + 3 H₂O", "highest_filled_eV": -10.681}}, "mechanism": "associative: the centre takes a new group, and the bond breaks afterwards", "lowest_path_found": [{"point": "the reactants' complex", "molecules": "Si₄H₉O₃F + C₂H₄O₂ + 3 H₂O", "free_energy_at_25_C_kJ_per_mol": {"ωB97M-V": 24.8, "PBE0-D3(BJ)": 26.6, "r²SCAN-D4": 24.4, "LC-ωPBE-D3(BJ)": 25.4, "ωB97M-V in C-PCM": 33.7}, "energy_without_thermal_terms_by_ωB97M-V_kJ_per_mol": -41.9, "centre": "Si2", "centre's_charge": 2.0, "centre's_neighbours": [{"atoms": "Si2–O7", "group": "O(Si), which leaves", "length_ang": 1.622, "bond_order": 0.72, "charge": -1.01, "hydrogen_bonds_accepted": 1}, {"atoms": "Si2–F1", "group": "F", "length_ang": 1.61, "bond_order": 0.63, "charge": -0.58, "hydrogen_bonds_accepted": 0, "angle_from_the_leaving_atom": 107}, {"atoms": "Si2–O3", "group": "O(Si)", "length_ang": 1.599, "bond_order": 0.77, "charge": -1.01, "hydrogen_bonds_accepted": 0, "angle_from_the_leaving_atom": 113}, {"atoms": "Si2–O5", "group": "O(Si)", "length_ang": 1.598, "bond_order": 0.76, "charge": -1.01, "hydrogen_bonds_accepted": 0, "angle_from_the_leaving_atom": 110}]}, {"point": "saddle 1", "what": "Between the two ends of its descents, Si2–O12 forms.", "unstable_mode_per_cm": "76i", "that_mode_mostly_changes": ["Si2–O12"], "free_energy_at_25_C_kJ_per_mol": {"ωB97M-V": 56.4, "PBE0-D3(BJ)": 65.4, "r²SCAN-D4": 56.9, "LC-ωPBE-D3(BJ)": 61.1, "ωB97M-V in C-PCM": 65.6}, "energy_without_thermal_terms_by_ωB97M-V_kJ_per_mol": -18.0, "centre": "Si2", "centre's_charge": 1.93, "centre's_neighbours": [{"atoms": "Si2–O7", "group": "O(Si), which leaves", "length_ang": 1.637, "bond_order": 0.71, "charge": -1.0, "hydrogen_bonds_accepted": 1}, {"atoms": "Si2–F1", "group": "F", "length_ang": 1.663, "bond_order": 0.55, "charge": -0.6, "hydrogen_bonds_accepted": 0, "angle_from_the_leaving_atom": 97}, {"atoms": "Si2–O3", "group": "O(Si)", "length_ang": 1.636, "bond_order": 0.71, "charge": -1.0, "hydrogen_bonds_accepted": 1, "angle_from_the_leaving_atom": 117}, {"atoms": "Si2–O5", "group": "O(Si)", "length_ang": 1.624, "bond_order": 0.73, "charge": -1.01, "hydrogen_bonds_accepted": 0, "angle_from_the_leaving_atom": 120}, {"atoms": "Si2–O12", "group": "O(C)", "length_ang": 2.188, "bond_order": 0.24, "charge": -0.56, "hydrogen_bonds_accepted": 0, "angle_from_the_leaving_atom": 83}]}, {"point": "intermediate 1", "what": "an adduct", "molecules": "Si₄C₂H₁₃O₅F + 3 H₂O", "free_energy_at_25_C_kJ_per_mol": {"ωB97M-V": 53.9, "PBE0-D3(BJ)": 60.5, "r²SCAN-D4": 51.3, "LC-ωPBE-D3(BJ)": 56.4, "ωB97M-V in C-PCM": 62.2}, "energy_without_thermal_terms_by_ωB97M-V_kJ_per_mol": -21.9, "centre": "Si2", "centre's_charge": 1.9, "centre's_neighbours": [{"atoms": "Si2–O7", "group": "O(Si), which leaves", "length_ang": 1.653, "bond_order": 0.69, "charge": -1.0, "hydrogen_bonds_accepted": 1}, {"atoms": "Si2–F1", "group": "F", "length_ang": 1.713, "bond_order": 0.49, "charge": -0.61, "hydrogen_bonds_accepted": 0, "angle_from_the_leaving_atom": 93}, {"atoms": "Si2–O3", "group": "O(Si)", "length_ang": 1.641, "bond_order": 0.71, "charge": -1.01, "hydrogen_bonds_accepted": 0, "angle_from_the_leaving_atom": 120}, {"atoms": "Si2–O5", "group": "O(Si)", "length_ang": 1.658, "bond_order": 0.68, "charge": -1.0, "hydrogen_bonds_accepted": 1, "angle_from_the_leaving_atom": 118}, {"atoms": "Si2–O12", "group": "O(C)", "length_ang": 1.901, "bond_order": 0.39, "charge": -0.56, "hydrogen_bonds_accepted": 0, "angle_from_the_leaving_atom": 85}]}, {"point": "saddle 2", "what": "Between the two ends of its descents, Si2–O7 breaks and H29 moves from O13 to O7.", "unstable_mode_per_cm": "127i", "that_mode_mostly_changes": ["Si2–O7"], "free_energy_at_25_C_kJ_per_mol": {"ωB97M-V": 75.9, "PBE0-D3(BJ)": 85.0, "r²SCAN-D4": 79.0, "LC-ωPBE-D3(BJ)": 80.8, "ωB97M-V in C-PCM": 80.7}, "energy_without_thermal_terms_by_ωB97M-V_kJ_per_mol": 12.6, "centre": "Si2", "centre's_charge": 1.96, "centre's_neighbours": [{"atoms": "Si2–O7", "group": "OH(Si), which leaves", "length_ang": 2.325, "bond_order": 0.18, "charge": -0.87, "hydrogen_bonds_accepted": 0}, {"atoms": "Si2–F1", "group": "F", "length_ang": 1.604, "bond_order": 0.64, "charge": -0.57, "hydrogen_bonds_accepted": 0, "angle_from_the_leaving_atom": 78}, {"atoms": "Si2–O3", "group": "O(Si)", "length_ang": 1.609, "bond_order": 0.74, "charge": -1.01, "hydrogen_bonds_accepted": 0, "angle_from_the_leaving_atom": 82}, {"atoms": "Si2–O5", "group": "O(Si)", "length_ang": 1.608, "bond_order": 0.76, "charge": -1.0, "hydrogen_bonds_accepted": 0, "angle_from_the_leaving_atom": 82}, {"atoms": "Si2–O12", "group": "O(C)", "length_ang": 1.71, "bond_order": 0.58, "charge": -0.68, "hydrogen_bonds_accepted": 0, "angle_from_the_leaving_atom": 176}], "other_changing_bonds": [{"atoms": "O13–H29", "length_ang": 1.569, "bond_order": 0.17}]}, {"point": "the products' complex", "molecules": "Si₃C₂H₉O₄F + SiH₄O + 3 H₂O", "free_energy_at_25_C_kJ_per_mol": {"ωB97M-V": 60.9, "PBE0-D3(BJ)": 64.9, "r²SCAN-D4": 62.2, "LC-ωPBE-D3(BJ)": 62.3, "ωB97M-V in C-PCM": 72.6}, "energy_without_thermal_terms_by_ωB97M-V_kJ_per_mol": -2.5, "centre": "Si2", "centre's_charge": 2.01, "centre's_neighbours": [{"atoms": "Si2–O7", "group": "OH(Si), which leaves", "length_ang": 3.283, "bond_order": 0, "charge": -0.89, "hydrogen_bonds_accepted": 1}, {"atoms": "Si2–F1", "group": "F", "length_ang": 1.603, "bond_order": 0.64, "charge": -0.57, "hydrogen_bonds_accepted": 0}, {"atoms": "Si2–O3", "group": "O(Si)", "length_ang": 1.596, "bond_order": 0.77, "charge": -1.01, "hydrogen_bonds_accepted": 0}, {"atoms": "Si2–O5", "group": "O(Si)", "length_ang": 1.594, "bond_order": 0.78, "charge": -1.0, "hydrogen_bonds_accepted": 0}, {"atoms": "Si2–O12", "group": "O(C)", "length_ang": 1.658, "bond_order": 0.65, "charge": -0.69, "hydrogen_bonds_accepted": 0}]}], "barrier": {"at_25_C_kJ_per_mol": {"ωB97M-V": 75.9, "PBE0-D3(BJ)": 85.0, "r²SCAN-D4": 79.0, "LC-ωPBE-D3(BJ)": 80.8, "ωB97M-V in C-PCM": 80.7}, "range_over_the_methods_kJ_per_mol": 9.1, "that_range_as_percent_of_ωB97M-V's_barrier": 12, "by_ωB97M-V_it_runs": "from the separate reactants to saddle 2", "its_parts_by_ωB97M-V_kJ_per_mol": {"energy_in_a_vacuum": 19.3, "the_continuum": -6.7, "zero_point_energy": 4.5, "thermal_enthalpy": 0.4, "minus_T_times_entropy": 58.4}, "the_same_rise_by_the_structures'_B3LYP-D4_kJ_per_mol": 86.6}, "rates": [{"celsius": 25, "barrier_by_ωB97M-V_kJ_per_mol": 75.9, "log10_of_the_rate_per_second_with_1_mol_per_L_of_etchant": {"ωB97M-V": -0.5, "PBE0-D3(BJ)": -2.1, "r²SCAN-D4": -1.0, "LC-ωPBE-D3(BJ)": -1.4, "ωB97M-V in C-PCM": -1.4}, "log10_of_the_dilute_rate_constant_from_the_separate_reactants_by_ωB97M-V_L_per_mol_s": -0.5}, {"celsius": 80, "barrier_by_ωB97M-V_kJ_per_mol": 86.5, "log10_of_the_rate_per_second_with_1_mol_per_L_of_etchant": {"ωB97M-V": 0.1, "PBE0-D3(BJ)": -1.3, "r²SCAN-D4": -0.4, "LC-ωPBE-D3(BJ)": -0.7, "ωB97M-V in C-PCM": -0.6}}], "another_path": {"mechanism": "associative: the centre takes a new group, and the bond breaks afterwards", "points": ["the reactants' complex", "saddle 1", "intermediate 1", {"point": "saddle 3", "what": "Between the two ends of its descents, H29 moves from O13 to O7.", "unstable_mode_per_cm": "422i", "that_mode_mostly_changes": ["O13–H29", "O7–H29"], "free_energy_at_25_C_kJ_per_mol": {"ωB97M-V": 70.4, "PBE0-D3(BJ)": 71.6, "r²SCAN-D4": 64.1, "LC-ωPBE-D3(BJ)": 68.5, "ωB97M-V in C-PCM": 76.3}, "energy_without_thermal_terms_by_ωB97M-V_kJ_per_mol": 7.3, "note": "By ωB97M-V, with the thermal terms, it lies under a neighbouring minimum, and so is no barrier from that side.", "centre": "Si2", "centre's_charge": 1.92, "centre's_neighbours": [{"atoms": "Si2–O7", "group": "OH(Si), which leaves", "length_ang": 1.85, "bond_order": 0.44, "charge": -0.89, "hydrogen_bonds_accepted": 0}, {"atoms": "Si2–F1", "group": "F", "length_ang": 1.63, "bond_order": 0.6, "charge": -0.59, "hydrogen_bonds_accepted": 0, "angle_from_the_leaving_atom": 87}, {"atoms": "Si2–O3", "group": "O(Si)", "length_ang": 1.647, "bond_order": 0.68, "charge": -1.01, "hydrogen_bonds_accepted": 0, "angle_from_the_leaving_atom": 87}, {"atoms": "Si2–O5", "group": "O(Si)", "length_ang": 1.635, "bond_order": 0.71, "charge": -1.01, "hydrogen_bonds_accepted": 0, "angle_from_the_leaving_atom": 92}, {"atoms": "Si2–O12", "group": "O(C)", "length_ang": 1.79, "bond_order": 0.5, "charge": -0.65, "hydrogen_bonds_accepted": 0, "angle_from_the_leaving_atom": 174}], "other_changing_bonds": [{"atoms": "O7–H29", "length_ang": 1.17, "bond_order": 0.45}, {"atoms": "O13–H29", "length_ang": 1.246, "bond_order": 0.38}]}, {"point": "intermediate 2", "what": "an adduct", "molecules": "Si₄C₂H₁₃O₅F + 3 H₂O", "free_energy_at_25_C_kJ_per_mol": {"ωB97M-V": 73.7, "PBE0-D3(BJ)": 77.1, "r²SCAN-D4": 71.5, "LC-ωPBE-D3(BJ)": 73.4, "ωB97M-V in C-PCM": 77.7}, "energy_without_thermal_terms_by_ωB97M-V_kJ_per_mol": 4.6, "centre": "Si2", "centre's_charge": 1.93, "centre's_neighbours": [{"atoms": "Si2–O7", "group": "OH(Si), which leaves", "length_ang": 1.902, "bond_order": 0.4, "charge": -0.85, "hydrogen_bonds_accepted": 0}, {"atoms": "Si2–F1", "group": "F", "length_ang": 1.624, "bond_order": 0.61, "charge": -0.58, "hydrogen_bonds_accepted": 0, "angle_from_the_leaving_atom": 86}, {"atoms": "Si2–O3", "group": "O(Si)", "length_ang": 1.642, "bond_order": 0.69, "charge": -1.01, "hydrogen_bonds_accepted": 0, "angle_from_the_leaving_atom": 85}, {"atoms": "Si2–O5", "group": "O(Si)", "length_ang": 1.627, "bond_order": 0.72, "charge": -1.01, "hydrogen_bonds_accepted": 0, "angle_from_the_leaving_atom": 91}, {"atoms": "Si2–O12", "group": "O(C)", "length_ang": 1.772, "bond_order": 0.52, "charge": -0.65, "hydrogen_bonds_accepted": 0, "angle_from_the_leaving_atom": 173}]}, {"point": "saddle 4", "what": "Between the two ends of its descents, Si2–O7 breaks.", "unstable_mode_per_cm": "115i", "that_mode_mostly_changes": ["Si2–O7"], "free_energy_at_25_C_kJ_per_mol": {"ωB97M-V": 76.3, "PBE0-D3(BJ)": 84.5, "r²SCAN-D4": 78.0, "LC-ωPBE-D3(BJ)": 80.2, "ωB97M-V in C-PCM": 80.9}, "energy_without_thermal_terms_by_ωB97M-V_kJ_per_mol": 5.9, "centre": "Si2", "centre's_charge": 1.95, "centre's_neighbours": [{"atoms": "Si2–O7", "group": "OH(Si), which leaves", "length_ang": 2.228, "bond_order": 0.22, "charge": -0.86, "hydrogen_bonds_accepted": 0}, {"atoms": "Si2–F1", "group": "F", "length_ang": 1.61, "bond_order": 0.62, "charge": -0.57, "hydrogen_bonds_accepted": 0, "angle_from_the_leaving_atom": 80}, {"atoms": "Si2–O3", "group": "O(Si)", "length_ang": 1.607, "bond_order": 0.75, "charge": -1.01, "hydrogen_bonds_accepted": 0, "angle_from_the_leaving_atom": 82}, {"atoms": "Si2–O5", "group": "O(Si)", "length_ang": 1.611, "bond_order": 0.76, "charge": -1.01, "hydrogen_bonds_accepted": 0, "angle_from_the_leaving_atom": 84}, {"atoms": "Si2–O12", "group": "O(C)", "length_ang": 1.726, "bond_order": 0.56, "charge": -0.67, "hydrogen_bonds_accepted": 0, "angle_from_the_leaving_atom": 172}]}, "the products' complex"], "barrier_at_25_C_kJ_per_mol": {"ωB97M-V": 76.3, "PBE0-D3(BJ)": 84.5, "r²SCAN-D4": 78.0, "LC-ωPBE-D3(BJ)": 80.2, "ωB97M-V in C-PCM": 80.9}}, "net_reaction": {"about": "That bond's reaction with the neutral reagent, between separate molecules in the continuum with no explicit water, each at 1 mol/L but for water, which is pure. Against eight measured equilibria, ωB97M-V's net reactions are 28 kJ/mol (109%) too favourable for the four in which HF replaces a borate's OH, and 6 (47%) off on average for the rest.", "smiles": "CC(=O)O + F[Si](O[SiH3])(O[SiH3])O[SiH3] >> CC(=O)O[Si](F)(O[SiH3])O[SiH3] + O[SiH3]", "free_energy_at_25_C_kJ_per_mol": {"ωB97M-V": 29.3, "PBE0-D3(BJ)": 32.9, "r²SCAN-D4": 30.5, "LC-ωPBE-D3(BJ)": 32.9, "CCSD(T)": 31.2, "ωB97M-V in C-PCM": 30.9}, "energy_without_thermal_terms_by_ωB97M-V_kJ_per_mol": 24.4}, "starts_in_the_search": 8842, "series": ["Si–OSiH₃, with F or OSiH₃ on the centre, in which what changes is the number of OSiH₃ groups on the centre", "Si(OSiH₃)₂R–OSiH₃, in which what changes is the group R on the centre", "Si(OSiH₃)₂F–OSiH₃ with each etchant"], "structures_ang": {"the separate cluster": ["F -1.086 2.367 -0.563", "Si -0.433 0.937 -0.238", "O 0.934 1.213 0.558", "Si 2.558 0.988 0.772", "O -1.490 0.125 0.658", "Si -1.911 -0.629 2.069", "O -0.168 0.209 -1.644", "Si -0.313 -1.086 -2.662", "H 3.202 2.317 0.859", "H 2.765 0.236 2.030", "H 3.104 0.226 -0.376", "H -2.403 -1.984 1.737", "H -2.980 0.158 2.723", "H -0.724 -0.715 2.952", "H 1.004 -1.755 -2.765", "H -0.735 -0.583 -3.988", "H -1.322 -2.026 -2.122"], "the reactants' complex": ["F -1.852 -2.259 2.212", "Si -0.965 -1.176 1.417", "O 0.298 -0.871 2.348", "Si 1.797 -0.292 2.733", "O -1.880 0.109 1.160", "Si -3.278 0.968 0.969", "O -0.547 -1.861 0.007", "Si 0.306 -3.149 -0.620", "O -0.716 2.191 -0.917", "C 0.230 2.112 -0.004", "C 0.280 3.279 0.936", "O 0.984 1.144 0.092", "O 2.546 -0.273 -1.667", "O 0.931 -0.647 -3.821", "O -1.170 -0.001 -2.209", "H 2.757 -0.588 1.649", "H 2.213 -1.005 3.964", "H 1.727 1.158 3.008", "H -3.027 2.358 1.404", "H -3.681 0.934 -0.453", "H -4.335 0.356 1.808", "H 0.137 -3.104 -2.086", "H 1.733 -3.012 -0.251", "H -0.244 -4.408 -0.067", "H -0.811 1.325 -1.455", "H 1.280 3.373 1.378", "H -0.444 3.087 1.746", "H -0.017 4.209 0.432", "H 1.940 0.181 -1.039", "H 2.895 -1.034 -1.178", "H 0.883 -1.585 -4.062", "H 1.586 -0.603 -3.079", "H -1.106 -0.673 -1.506", "H -0.449 -0.242 -2.848"], "saddle 1": ["F 0.680 1.119 2.785", "Si 0.158 0.353 1.404", "O 1.533 -0.471 1.073", "Si 2.869 -0.865 1.983", "O -1.068 -0.461 2.090", "Si -1.789 -1.946 2.110", "O -0.138 1.706 0.532", "Si -0.504 3.277 0.948", "O -1.556 -1.150 -2.300", "C -1.463 -0.490 -1.177", "C -2.584 0.461 -0.904", "O -0.484 -0.653 -0.430", "O 2.309 -0.682 -1.740", "O 0.894 1.656 -2.193", "O 0.591 -2.485 -2.782", "H 3.644 -1.836 1.181", "H 3.685 0.342 2.245", "H 2.442 -1.479 3.261", "H -0.780 -3.001 1.858", "H -2.389 -2.126 3.451", "H -2.850 -2.011 1.078", "H 0.707 3.969 1.444", "H -1.558 3.283 1.987", "H -0.991 3.930 -0.286", "H -0.713 -1.711 -2.485", "H -3.513 0.097 -1.360", "H -2.714 0.626 0.171", "H -2.325 1.424 -1.373", "H 2.035 -0.749 -0.805", "H 1.895 0.170 -2.017", "H 1.420 2.467 -2.265", "H 0.511 1.684 -1.295", "H 0.750 -2.587 -3.733", "H 1.294 -1.858 -2.455"], "intermediate 1": ["F -0.160 0.989 2.443", "Si 0.046 0.593 0.789", "O -0.105 2.155 0.308", "Si -0.475 3.599 1.014", "O -1.258 -0.431 0.795", "Si -2.484 -0.652 1.896", "O 1.544 -0.059 1.039", "Si 2.570 -0.014 2.345", "O 0.065 -0.152 -3.197", "C -0.372 0.301 -2.072", "C -1.668 1.036 -2.102", "O 0.313 0.125 -1.033", "O 1.932 -2.461 -0.543", "O -0.813 -2.806 -0.755", "O 2.266 -1.378 -2.974", "H -1.793 3.531 1.688", "H -0.529 4.605 -0.072", "H 0.565 3.989 1.995", "H -3.448 -1.570 1.249", "H -3.145 0.638 2.197", "H -1.975 -1.269 3.142", "H 2.020 -0.791 3.479", "H 3.836 -0.634 1.891", "H 2.820 1.385 2.761", "H 0.981 -0.656 -3.105", "H -2.210 0.821 -3.030", "H -2.273 0.780 -1.224", "H -1.446 2.113 -2.052", "H 0.980 -2.713 -0.615", "H 1.899 -1.633 -0.024", "H -1.039 -1.992 -0.261", "H -1.211 -3.526 -0.242", "H 2.209 -1.844 -2.090", "H 2.362 -2.078 -3.639"], "saddle 2": ["F 0.146 1.656 -0.612", "Si 0.817 0.202 -0.510", "O 2.250 0.177 0.222", "Si 3.875 -0.022 -0.016", "O -0.143 -1.081 -0.384", "Si -0.843 -2.119 0.700", "O 0.084 0.538 1.671", "Si 1.078 0.742 2.982", "O -0.666 0.229 -3.139", "C 0.547 0.063 -3.210", "C 1.291 -0.150 -4.492", "O 1.329 0.057 -2.136", "O -2.274 1.531 1.333", "O -2.792 0.752 -1.294", "O -4.006 0.044 2.902", "H 4.516 0.043 1.315", "H 4.129 -1.338 -0.645", "H 4.387 1.062 -0.886", "H -2.069 -1.532 1.279", "H -1.200 -3.330 -0.075", "H 0.116 -2.480 1.767", "H 0.234 0.987 4.178", "H 1.869 -0.494 3.170", "H 1.993 1.894 2.791", "H -2.019 0.562 -1.865", "H 2.062 0.630 -4.598", "H 1.813 -1.119 -4.449", "H 0.608 -0.126 -5.348", "H -0.841 0.961 1.625", "H -2.913 1.028 1.890", "H -3.300 -0.073 -1.289", "H -3.634 -0.853 2.884", "H -3.978 0.298 3.838", "H -2.468 1.262 0.403"], "the products' complex": ["F 1.157 2.985 1.648", "Si 0.766 1.506 1.167", "O 1.263 1.309 -0.337", "Si 1.600 1.904 -1.847", "O 1.414 0.473 2.193", "Si 2.435 -0.786 2.537", "O -0.374 -1.442 0.280", "Si -1.250 -2.125 1.504", "O -1.497 2.845 -0.259", "C -1.813 2.031 0.588", "C -3.206 1.602 0.916", "O -0.881 1.397 1.333", "O 1.844 -2.063 -1.181", "O 0.464 -1.285 -3.429", "O -1.585 -0.422 -1.839", "H 0.387 1.827 -2.686", "H 2.046 3.310 -1.720", "H 2.680 1.071 -2.417", "H 3.126 -0.466 3.804", "H 1.639 -2.022 2.687", "H 3.411 -0.936 1.434", "H -0.714 -3.483 1.762", "H -1.145 -1.329 2.749", "H -2.678 -2.217 1.107", "H -1.653 0.541 -1.910", "H -3.317 0.540 0.644", "H -3.935 2.207 0.364", "H -3.374 1.682 2.000", "H 1.109 -1.859 -0.555", "H 2.552 -1.443 -0.950", "H 0.256 -2.082 -3.939", "H 1.034 -1.598 -2.682", "H -0.866 -0.985 -0.462", "H -0.898 -0.686 -2.503"], "saddle 3": ["F 0.508 1.576 -0.182", "Si 0.680 -0.010 0.153", "O 2.060 -0.607 0.824", "Si 3.448 -1.345 0.313", "O -0.611 -0.981 -0.102", "Si -1.872 -1.658 0.714", "O 0.140 0.385 1.878", "Si 0.943 -0.127 3.267", "O -0.256 0.329 -2.875", "C 0.872 -0.123 -2.664", "C 1.805 -0.513 -3.778", "O 1.373 -0.307 -1.470", "O -1.549 2.081 2.203", "O -2.762 0.510 -1.785", "O -3.126 2.331 0.165", "H 4.192 -1.711 1.541", "H 3.145 -2.570 -0.462", "H 4.271 -0.421 -0.501", "H -2.786 -0.625 1.252", "H -2.600 -2.525 -0.239", "H -1.361 -2.483 1.836", "H 0.061 0.313 4.374", "H 1.063 -1.598 3.287", "H 2.261 0.525 3.410", "H -3.240 0.791 -2.580", "H 2.743 0.057 -3.685", "H 2.062 -1.579 -3.676", "H 1.348 -0.330 -4.757", "H -0.680 1.209 2.015", "H -1.114 2.943 2.309", "H -1.823 0.426 -2.072", "H -2.982 1.654 -0.551", "H -4.049 2.218 0.441", "H -2.164 2.165 1.396"], "intermediate 2": ["F -0.019 1.594 -0.321", "Si 0.636 0.168 0.097", "O 2.145 0.085 0.739", "Si 3.683 -0.236 0.220", "O -0.335 -1.137 0.063", "Si -1.295 -2.100 0.994", "O 0.093 0.580 1.873", "Si 1.116 0.534 3.222", "O -0.511 -0.134 -2.847", "C 0.709 -0.201 -2.689", "C 1.663 -0.425 -3.829", "O 1.300 -0.084 -1.525", "O -2.142 1.608 2.229", "O -2.921 -0.421 -1.556", "O -3.470 1.765 -0.057", "H 4.534 -0.219 1.432", "H 3.755 -1.570 -0.418", "H 4.145 0.806 -0.725", "H -2.460 -1.350 1.515", "H -1.756 -3.220 0.144", "H -0.510 -2.633 2.134", "H 0.210 0.831 4.356", "H 1.688 -0.816 3.375", "H 2.161 1.572 3.138", "H -2.014 -0.338 -1.932", "H 2.376 0.412 -3.876", "H 2.247 -1.339 -3.637", "H 1.126 -0.515 -4.780", "H -0.873 1.006 2.013", "H -2.677 1.044 2.809", "H -3.507 -0.455 -2.326", "H -3.187 2.540 -0.567", "H -3.260 0.983 -0.633", "H -2.647 1.664 1.364"], "saddle 4": ["F 2.674 -0.456 0.682", "Si 1.208 -0.344 0.025", "O 0.640 1.135 -0.241", "Si 0.266 2.367 -1.270", "O 0.203 -1.577 0.277", "Si -0.841 -2.242 1.375", "O 0.740 0.174 2.141", "Si 1.749 0.013 3.461", "O -0.099 -0.621 -2.712", "C 1.102 -0.870 -2.657", "C 1.916 -1.292 -3.843", "O 1.799 -0.777 -1.538", "O -1.189 1.870 2.347", "O -2.473 -0.700 -1.259", "O -3.066 1.293 0.511", "H -1.144 2.251 -1.697", "H 0.466 3.635 -0.531", "H 1.161 2.328 -2.450", "H -1.858 -1.266 1.817", "H -1.497 -3.377 0.688", "H -0.085 -2.749 2.543", "H 0.948 0.262 4.683", "H 2.280 -1.366 3.464", "H 2.865 0.986 3.396", "H -1.596 -0.656 -1.696", "H 2.737 -0.573 -3.992", "H 2.374 -2.272 -3.636", "H 1.294 -1.348 -4.743", "H -1.877 1.663 1.656", "H -0.889 2.770 2.150", "H -3.113 -0.662 -1.986", "H -2.824 0.574 -0.127", "H -3.862 0.972 0.960", "H -0.014 0.857 2.204"]}, "run_times": ["search by a learned potential (OrbMol-v2) plus a model of solvation (34 atoms): 792 s on 32 vCPUs (AMD EPYC).", "convergence of saddles, with the descents to their ends, by B3LYP-D4 in C-PCM water, in PySCF, 4 runs (34 atoms): 968 to 1,193 s each on 16 vCPUs (AMD EPYC, Intel Xeon).", "relaxation of the lowest candidates by B3LYP-D4 in C-PCM water, in PySCF, 5 runs (34 atoms): 377 to 803 s each on 16 vCPUs (AMD EPYC, Intel Xeon).", "vibrations by B3LYP-D4 in C-PCM water, in PySCF, 9 runs (34 atoms): 1,104 to 2,038 s each on 32 vCPUs (AMD EPYC, Intel Xeon).", "def2-TZVPD single points in PySCF, in four functionals in SMD water, and in ωB97M-V also in C-PCM and a vacuum, 9 runs (34 atoms): 1,111 to 1,295 s each on 8 vCPUs (AMD EPYC, Intel Xeon).", "search by a learned potential (OrbMol-v2) plus a model of solvation, 4 runs (17 to 19 atoms): 192 to 685 s each on 16 vCPUs (AMD EPYC, Intel Xeon).", "relaxation of the lowest candidates by B3LYP-D4 in C-PCM water, in PySCF, 2 runs (17 to 19 atoms): 213 to 373 s each on 8 vCPUs (AMD EPYC, Intel Xeon).", "vibrations by B3LYP-D4 in C-PCM water, in PySCF, 3 runs (17 to 19 atoms): 131 to 349 s each on 16 vCPUs (AMD EPYC).", "relaxation of the lowest candidates by B3LYP-D4 in C-PCM water, in PySCF, 3 runs (6 to 17 atoms): 17 to 272 s each on 4 vCPUs (AMD EPYC).", "search by a learned potential (OrbMol-v2) plus a model of solvation, 2 runs (6 to 8 atoms): 18 to 22 s each on 4 vCPUs (AMD EPYC).", "vibrations by B3LYP-D4 in C-PCM water, in PySCF, 2 runs (6 to 8 atoms): 21 to 50 s each on 4 vCPUs (AMD EPYC).", "def2-TZVPD single points in PySCF, in four functionals in SMD water, and in ωB97M-V also in C-PCM and a vacuum, 5 runs (6 to 19 atoms): 39 to 317 s each on 4 vCPUs (AMD EPYC)."]}